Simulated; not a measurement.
{"material": "Ag(001) on Ga₂O₃(0001) (corundum structure)", "family": "metal films on oxides and halides", "design": {"metal": "Ag(001)", "substrate": "alpha-Ga2O3(0001)"}, "interface": "Ag(001) on Ga₂O₃(0001) (corundum structure)", "metal_structure": "fcc", "model": "A clean film on a clean face, at 0 K. It is strained to a common cell with at least six of its atoms to a layer, and never to a smaller one or a multiple of that, even where the two lattices match, so it usually meets the face at many different sites. The work of adhesion is the work to part them, or twice the metal's surface energy if that is less. The contact angle follows from it by the Young–Dupré equation.", "method": "r²SCAN+rVV10 with PAW at 450 eV, in the DFT code. The learned potential PET-MAD searched for the face's reconstruction and the film's placing, and DFT relaxed the lowest that it found, with the ceramic's lower half held and the film's outer layers rigid. There is no dipole correction. Each material's crystal and surface energy, and an insulator's band edges, were calculated once beforehand, and aren't among this design's timed runs.", "check_against_measurements": {"summary": "The work of adhesion was compared with published wetting, mostly read at second hand (Harding 1970, Ogino 1973, Li 1992, Gladkikh 2015, and others). Nearly all is of liquid drops, whose works were divided by 0.78, the median ratio of the liquids' measured tensions to the calculated surface energies. On 46 pairs, changes were 0.73 J/m² off, against 0.84 for predicting none, but changes of substrate alone were no better than predicting none, and Fe, Co and Ni on silica came out about 1 J/m² too low. So the least change is supported only for a change of metal. A single contact angle, fitted to all pairs, does better, at 0.60. Pairs that reacted in the laboratory were left out, though some are allowed here, such as Ti on MgO. The angle was not scored, and the height and the barrier are unchecked. Three pairs that were found later, on Y₂O₃ and BaTiO₃, were missed by 0.4 to 0.6 J/m², and leave those figures nearly as they are. Only 16 of the listed crystals were compared, so the rest are unchecked, as are films of Sb, Bi and compounds.", "properties": {"work of adhesion": {"bar": "missed, with an error in a change of 0.73 J/m² where at most 0.45 was allowed, and 73% of signs right where 80% were needed", "least_change_taken_as_resolved": "0.8 J/m²"}}, "failed": {"a work of adhesion's change between two substrates": "an error in a change of 0.68 J/m², against a bar of 0.45 and 0.60 for predicting no change"}}, "known_limit": "The work to part is the strained film's, while the metal's surface energy is the unstrained one. The contact angle, the cap on the work of adhesion and any interface energy therefore mix the two, and may be biased where the strain changes the film's area by over 5%, as it does in this cell. The size of that bias wasn't calculated.", "work_of_adhesion_J_per_m2": 1.04, "work_to_part_J_per_m2": 1.04, "work_to_part_before_sides_relax_J_per_m2": 1.53, "work_to_part_by_PET_MAD_J_per_m2": 0.71, "given_back_as_sides_relax_J_per_m2": {"film": 0.1, "ceramic": 0.38}, "contact_angle_degrees": 101, "metal_surface_energy_J_per_m2": 1.29, "ceramic_surface_energy_mean_of_both_faces_J_per_m2": 1.48, "first_layer_above_highest_ceramic_atom_angstrom": 1.92, "first_layer_to_nearest_ceramic_atom": {"Ag–Ga": {"least_angstrom": 2.45, "mean_angstrom": 2.86, "film_atoms": 12, "film_atoms_near_the_least": 5, "near_means_within_angstrom": 0.35}, "Ag–O": {"least_angstrom": 2.42, "mean_angstrom": 2.7, "film_atoms": 12, "film_atoms_near_the_least": 9, "near_means_within_angstrom": 0.35}}, "in_the_top_angstrom_of_a_cell_of_the_bare_face": "2 Ga and 3 O", "area_angstrom2": 107.2, "film_principal_strains": [0.0571, 0.0172], "angle_as_laid_between_film_shortest_in_plane_bond_and_face_shortest_repeat_degrees": 13.9, "k_mesh": [3, 2, 1], "electron_barrier_with_HSE06_edges_eV": 1.47, "ceramic_HSE06_gap_on_its_mesh_eV": 4.76, "barrier_range_over_the_middle_atoms_eV": 0.5, "barrier_definition": "The bulk's HSE06 conduction edge, lined up on the electrostatic potential at the slab's middle atoms, less the slab's r²SCAN+rVV10 Fermi level. The range is the span of those atoms' line-ups. That span is between single sites of a thin, relaxed slab, and isn't the mean's error. In 173 test designs the innermost atoms alone moved the mean by at most about 0.25 eV.", "bulk_HSE06_and_r2SCAN_edges_seconds_on_16_CPUs": 32, "structure_relaxed_by_PET_MAD": {"cell_angstrom": [[0.0, 8.616, 0.0], [-12.436, 4.308, 0.0], [0.0, 0.0, 26.376]], "elements": ["Ga", "Ga", "Ga", "Ga", "Ga", "O", "O", "O", "O", "O", "O", "O", "O", "O", "O", "O", "O", "O", "O", "O", "Ga", "Ga", "Ga", "Ga", "Ga", "Ga", "Ga", "Ga", "Ga", "Ga", "O", "O", "O", "O", "O", "O", "O", "O", "O", "O", "O", "O", "O", "O", "O", "Ga", "Ga", "Ga", "Ga", "Ga", "Ga", "Ga", "Ga", "Ga", "Ga", "O", "O", "O", "O", "O", "O", "O", "O", "O", "O", "O", "O", "O", "O", "O", "Ga", "Ga", "Ga", "Ga", "Ga", "Ga", "Ga", "Ga", "Ga", "Ga", "O", "O", "O", "O", "O", "O", "O", "O", "O", "O", "O", "O", "O", "O", "O", "Ga", "Ga", "Ga", "Ga", "Ga", "Ag", "Ag", "Ag", "Ag", "Ag", "Ag", "Ag", "Ag", "Ag", "Ag", "Ag", "Ag", "Ag", "Ag", "Ag", "Ag", "Ag", "Ag", "Ag", "Ag", "Ag", "Ag", "Ag", "Ag", "Ag", "Ag", "Ag", "Ag", "Ag", "Ag", "Ag", "Ag", "Ag", "Ag", "Ag", "Ag", "Ag", "Ag", "Ag", "Ag", "Ag", "Ag", "Ag", "Ag", "Ag", "Ag", "Ag", "Ag"], "positions_angstrom": [[-7.464, 7.177, 5.5], [-9.951, 11.486, 5.5], [-0.002, 2.869, 5.5], [-2.49, 7.177, 5.5], [-4.977, 2.869, 5.5], [-3.426, 5.679, 5.609], [-5.914, 9.987, 5.609], [-8.401, 5.679, 5.609], [-10.888, 9.987, 5.609], [-0.939, 1.371, 5.609], [-5.697, 7.116, 5.609], [-8.185, 11.424, 5.609], [-10.672, 7.116, 5.609], [-0.723, 7.116, 5.609], [-3.21, 2.808, 5.609], [-5.806, 4.431, 5.609], [-8.293, 8.739, 5.609], [-10.78, 4.431, 5.609], [-0.831, 4.431, 5.609], [-3.319, 8.739, 5.609], [-7.464, 4.306, 6.5], [-9.951, 8.614, 6.5], [-0.002, 8.614, 6.5], [-2.489, 4.306, 6.5], [-4.976, 8.614, 6.5], [-4.976, 5.742, 6.855], [-7.463, 10.05, 6.855], [-9.951, 5.742, 6.855], [-0.002, 5.742, 6.855], [-2.489, 1.434, 6.855], [-4.027, 4.309, 7.846], [-6.514, 8.617, 7.846], [-9.001, 4.309, 7.846], [-11.489, 8.617, 7.846], [-1.54, 8.617, 7.846], [-9.182, 7.281, 7.846], [-11.67, 11.589, 7.846], [-1.72, 2.973, 7.846], [-4.208, 7.281, 7.846], [-6.695, 2.973, 7.846], [-6.692, 5.638, 7.846], [-9.179, 9.946, 7.846], [-11.666, 5.638, 7.846], [-1.717, 5.638, 7.846], [-4.205, 9.946, 7.846], [-7.462, 7.18, 8.686], [-9.949, 11.488, 8.686], [0.0, 2.872, 8.686], [-2.487, 7.18, 8.686], [-4.974, 2.872, 8.686], [-7.475, 4.306, 9.272], [-9.949, 8.614, 9.259], [0.01, 0.011, 9.269], [-2.489, 4.311, 9.257], [-4.984, 8.618, 9.157], [-5.857, 7.224, 10.196], [-8.422, 11.482, 10.126], [-10.888, 7.17, 10.123], [-0.986, 7.201, 10.108], [-3.457, 2.87, 10.116], [-8.216, 8.507, 10.137], [-10.71, 4.209, 10.132], [-0.763, 4.209, 10.098], [-3.387, 8.569, 10.288], [-5.732, 4.178, 10.094], [-8.226, 5.866, 10.115], [-10.719, 10.169, 10.12], [-0.779, 1.547, 10.113], [-3.258, 5.881, 10.109], [-5.727, 10.062, 10.23], [-4.959, 5.712, 11.105], [-7.496, 10.062, 11.122], [-9.957, 5.743, 11.107], [-0.0, 5.742, 11.068], [-2.456, 1.496, 11.126], [-7.475, 7.168, 11.468], [-9.967, 11.487, 11.455], [0.011, 2.887, 11.434], [-2.449, 7.152, 11.48], [-4.981, 2.918, 11.478], [-6.536, 5.771, 12.313], [-9.017, 10.113, 12.394], [-11.518, 5.82, 12.375], [-1.52, 5.792, 12.361], [-4.054, 1.546, 12.444], [-4.227, 4.393, 12.363], [-6.687, 8.65, 12.412], [-9.26, 4.359, 12.409], [-11.704, 8.693, 12.324], [-1.753, 8.678, 12.374], [-4.123, 7.06, 12.422], [-6.659, 2.768, 12.338], [-9.105, 7.044, 12.407], [-11.63, 11.38, 12.368], [-1.638, 2.764, 12.352], [-7.489, 4.312, 12.852], [-9.964, 8.606, 12.803], [0.009, 8.634, 12.89], [-2.467, 4.309, 12.83], [-4.918, 8.634, 11.929], [-12.373, 15.08, 14.867], [-10.318, 12.861, 14.762], [-8.268, 10.666, 14.778], [-18.607, 17.138, 15.035], [-16.472, 15.028, 14.781], [-14.429, 12.855, 14.795], [-12.401, 10.533, 14.7], [-10.307, 17.137, 15.261], [-8.296, 15.004, 14.826], [-18.685, 12.84, 14.766], [-16.507, 19.238, 14.72], [-14.468, 17.128, 15.259], [-12.39, 17.163, 16.973], [-10.314, 14.89, 16.88], [-8.274, 12.821, 16.8], [-18.585, 19.353, 16.784], [-16.593, 17.151, 16.911], [-14.478, 14.87, 16.862], [-12.374, 12.805, 16.721], [-10.329, 10.785, 16.83], [-8.141, 8.534, 16.88], [-18.581, 14.931, 16.791], [-16.566, 12.819, 16.717], [-14.473, 10.797, 16.816], [-12.388, 14.984, 18.838], [-10.315, 12.83, 18.838], [-8.242, 10.676, 18.838], [-18.606, 17.138, 18.838], [-16.533, 14.984, 18.838], [-14.46, 12.83, 18.838], [-12.388, 10.676, 18.838], [-10.315, 17.138, 18.838], [-8.242, 14.984, 18.838], [-18.606, 12.83, 18.838], [-16.533, 19.292, 18.838], [-14.46, 17.138, 18.838], [-12.388, 17.138, 20.876], [-10.315, 14.984, 20.876], [-8.242, 12.83, 20.876], [-18.606, 19.292, 20.876], [-16.533, 17.138, 20.876], [-14.46, 14.984, 20.876], [-12.388, 12.83, 20.876], [-10.315, 10.676, 20.876], [-8.242, 8.522, 20.876], [-18.606, 14.984, 20.876], [-16.533, 12.83, 20.876], [-14.46, 10.676, 20.876]]}, "structure_relaxed_by_DFT": {"cell_angstrom": [[0.0, 8.616, 0.0], [-12.436, 4.308, 0.0], [0.0, 0.0, 26.376]], "elements": ["Ga", "Ga", "Ga", "Ga", "Ga", "O", "O", "O", "O", "O", "O", "O", "O", "O", "O", "O", "O", "O", "O", "O", "Ga", "Ga", "Ga", "Ga", "Ga", "Ga", "Ga", "Ga", "Ga", "Ga", "O", "O", "O", "O", "O", "O", "O", "O", "O", "O", "O", "O", "O", "O", "O", "Ga", "Ga", "Ga", "Ga", "Ga", "Ga", "Ga", "Ga", "Ga", "Ga", "O", "O", "O", "O", "O", "O", "O", "O", "O", "O", "O", "O", "O", "O", "O", "Ga", "Ga", "Ga", "Ga", "Ga", "Ga", "Ga", "Ga", "Ga", "Ga", "O", "O", "O", "O", "O", "O", "O", "O", "O", "O", "O", "O", "O", "O", "O", "Ga", "Ga", "Ga", "Ga", "Ga", "Ag", "Ag", "Ag", "Ag", "Ag", "Ag", "Ag", "Ag", "Ag", "Ag", "Ag", "Ag", "Ag", "Ag", "Ag", "Ag", "Ag", "Ag", "Ag", "Ag", "Ag", "Ag", "Ag", "Ag", "Ag", "Ag", "Ag", "Ag", "Ag", "Ag", "Ag", "Ag", "Ag", "Ag", "Ag", "Ag", "Ag", "Ag", "Ag", "Ag", "Ag", "Ag", "Ag", "Ag", "Ag", "Ag", "Ag", "Ag"], "positions_angstrom": [[-7.464, 7.177, 5.5], [-9.951, 11.486, 5.5], [-0.002, 2.869, 5.5], [-2.49, 7.177, 5.5], [-4.977, 2.869, 5.5], [-3.426, 5.679, 5.609], [-5.914, 9.987, 5.609], [-8.401, 5.679, 5.609], [-10.888, 9.987, 5.609], [-0.939, 1.371, 5.609], [-5.697, 7.116, 5.609], [-8.185, 11.424, 5.609], [-10.672, 7.116, 5.609], [-0.723, 7.116, 5.609], [-3.21, 2.808, 5.609], [-5.806, 4.431, 5.609], [-8.293, 8.739, 5.609], [-10.78, 4.431, 5.609], [-0.831, 4.431, 5.609], [-3.319, 8.739, 5.609], [-7.464, 4.306, 6.5], [-9.951, 8.614, 6.5], [-0.002, 8.614, 6.5], [-2.489, 4.306, 6.5], [-4.976, 8.614, 6.5], [-4.976, 5.742, 6.855], [-7.463, 10.05, 6.855], [-9.951, 5.742, 6.855], [-0.002, 5.742, 6.855], [-2.489, 1.434, 6.855], [-4.027, 4.309, 7.846], [-6.514, 8.617, 7.846], [-9.001, 4.309, 7.846], [-11.489, 8.617, 7.846], [-1.54, 8.617, 7.846], [-9.182, 7.281, 7.846], [-11.67, 11.589, 7.846], [-1.72, 2.973, 7.846], [-4.208, 7.281, 7.846], [-6.695, 2.973, 7.846], [-6.692, 5.638, 7.846], [-9.179, 9.946, 7.846], [-11.666, 5.638, 7.846], [-1.717, 5.638, 7.846], [-4.205, 9.946, 7.846], [-7.462, 7.18, 8.686], [-9.949, 11.488, 8.686], [0.0, 2.872, 8.686], [-2.487, 7.18, 8.686], [-4.974, 2.872, 8.686], [-7.474, 4.308, 9.285], [-9.951, 8.615, 9.275], [0.011, 0.011, 9.284], [-2.488, 4.311, 9.275], [-4.983, 8.62, 9.17], [-5.873, 7.214, 10.152], [-8.425, 11.48, 10.1], [-10.893, 7.165, 10.092], [-0.986, 7.193, 10.08], [-3.457, 2.865, 10.091], [-8.213, 8.511, 10.109], [-10.701, 4.208, 10.101], [-0.756, 4.212, 10.074], [-3.371, 8.564, 10.247], [-5.728, 4.188, 10.067], [-8.236, 5.867, 10.09], [-10.722, 10.174, 10.092], [-0.784, 1.554, 10.084], [-3.261, 5.883, 10.085], [-5.735, 10.088, 10.176], [-4.963, 5.714, 11.088], [-7.495, 10.067, 11.103], [-9.962, 5.743, 11.098], [0.002, 5.742, 11.065], [-2.453, 1.491, 11.115], [-7.48, 7.167, 11.445], [-9.972, 11.488, 11.44], [0.01, 2.89, 11.424], [-2.441, 7.155, 11.46], [-4.984, 2.917, 11.452], [-6.54, 5.772, 12.275], [-9.017, 10.114, 12.358], [-11.523, 5.809, 12.323], [-1.526, 5.785, 12.325], [-4.048, 1.547, 12.406], [-4.23, 4.39, 12.322], [-6.694, 8.658, 12.364], [-9.253, 4.359, 12.376], [-11.687, 8.694, 12.285], [-1.743, 8.679, 12.338], [-4.12, 7.051, 12.385], [-6.661, 2.777, 12.294], [-9.109, 7.049, 12.368], [-11.638, 11.391, 12.328], [-1.645, 2.774, 12.314], [-7.485, 4.314, 12.853], [-9.956, 8.608, 12.812], [0.012, 8.638, 12.927], [-2.48, 4.311, 12.832], [-4.915, 8.63, 11.978], [-12.381, 15.065, 14.836], [-10.304, 12.867, 14.705], [-8.276, 10.651, 14.727], [-18.595, 17.138, 15.008], [-16.501, 15.037, 14.758], [-14.488, 12.854, 14.756], [-12.399, 10.524, 14.668], [-10.317, 17.124, 15.245], [-8.286, 15.008, 14.786], [-18.668, 12.832, 14.74], [-16.531, 19.229, 14.704], [-14.466, 17.122, 15.239], [-12.397, 17.155, 16.905], [-10.32, 14.878, 16.804], [-8.276, 12.814, 16.72], [-18.596, 19.35, 16.727], [-16.591, 17.144, 16.848], [-14.48, 14.865, 16.792], [-12.381, 12.796, 16.619], [-10.334, 10.785, 16.75], [-8.151, 8.533, 16.805], [-18.596, 14.93, 16.726], [-16.578, 12.821, 16.659], [-14.478, 10.793, 16.746], [-12.394, 14.982, 18.705], [-10.322, 12.828, 18.705], [-8.249, 10.674, 18.705], [-18.612, 17.136, 18.705], [-16.54, 14.982, 18.705], [-14.467, 12.828, 18.705], [-12.394, 10.674, 18.705], [-10.322, 17.136, 18.705], [-8.249, 14.982, 18.705], [-18.612, 12.828, 18.705], [-16.54, 19.29, 18.705], [-14.467, 17.136, 18.705], [-12.394, 17.137, 20.743], [-10.322, 14.982, 20.743], [-8.249, 12.828, 20.743], [-18.612, 19.291, 20.743], [-16.54, 17.137, 20.743], [-14.467, 14.982, 20.743], [-12.394, 12.828, 20.743], [-10.322, 10.674, 20.743], [-8.249, 8.52, 20.743], [-18.612, 14.982, 20.743], [-16.54, 12.828, 20.743], [-14.467, 10.674, 20.743]]}, "notes_on_the_results": {"warnings": ["The ceramic's top, from which the height is taken, is at its highest Ga, and 0.49 Å above the bare face's. Of the atoms in its outer 1 Å, 4 of 10 Ga have risen by 0.38 to 0.49 Å and 1 of 10 Ga has sunk by 0.46 Å. The rest have kept their heights within 0.1 Å."]}, "run_times": ["search of a film's placings with PET-MAD (148 atoms): 111 s on 16 vCPUs (AMD EPYC).", "r²SCAN+rVV10 relaxation of a slab, 5 runs (48 to 148 atoms): 76 to 367 s each on 16 vCPUs (AMD EPYC, Intel Xeon).", "r²SCAN+rVV10 levels of a slab (148 atoms): 138 s on 16 vCPUs (Intel Xeon)."]}